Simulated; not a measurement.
{"formula": "InHfS2", "space_group": "P3m1", "property": "orbital make-up of the electronic states", "method": {"name": "r²SCAN+rVV10, with Löwdin's projections of the states", "program": "our DFT code", "known_error": "In our tests on 61 crystals, our DFT code and VASP agreed within 0.05 eV on a centre and 1 point on a share nine times in ten, but another choice of orbitals often changes a share by 10 to 60% of itself, and typically moves a centre by 0.1 eV, or by 0.3 for an early metal's d and 0.7 for a metal's p."}, "notes": ["Our DFT code projects the states on free atoms' orbitals, made orthogonal by Löwdin's method, and our own script averages over energy, so counts and shares are approximate.", "A shell's centre is the mean energy of the middle 80% of its filled states, over all its element's atoms, and its marks are the means around their 10% and 90% points. Its count includes its share of the bonds, so a formally empty shell has one too.", "Energies are from the Fermi level, and states are counted down to −17 eV. A shell may have gaps between its marks, so its centre is a mean and needn't be a level. Weight in a distant band can pull a mark far out, and the centre too.", "Densities of states are of both spins, and are converged to about 5%, except beside narrow peaks and in dips. Those at the Fermi level are averaged over about 0.1 eV, so beside a steep edge they take in its tail.", "The rest of the states lies in shells that aren't named, such as most elements' outer s, or in no orbital, as between the atoms. Most metals' empty p shells aren't projected on, so their neighbours' counts and shares take in part of that weight.", "These states are calculated without spin–orbit coupling, which would split Hf 5d and In 5p."], "values": {"filled_shells": {"In 5s": {"electrons_per_atom": 1.5, "centre_eV": -4.31, "lower_mark_eV": -7.1, "upper_mark_eV": -1.9}, "In 5p": {"electrons_per_atom": 1.4, "centre_eV": null, "lower_mark_eV": null, "upper_mark_eV": -0.3}, "Hf 5d": {"electrons_per_atom": 2.8, "centre_eV": null, "lower_mark_eV": null, "upper_mark_eV": -1.3}, "S 3p": {"electrons_per_atom": 4.6, "centre_eV": -4.32, "lower_mark_eV": -6.1, "upper_mark_eV": -2.6}}, "states_at_the_fermi_level_per_eV_per_atom": 0.41, "mean_states_per_eV_per_atom_in_ranges_from_the_fermi_level": {"−1.5 to 0 eV": 0.17, "−0.3 to 0 eV": 0.37, "0 to 0.3 eV": 0.4, "0 to 1.5 eV": 0.47}, "shares_at_the_fermi_level_percent": {"Hf 5d": 44, "In 5p": 32, "S 3p": 12, "In 5s": 7, "the rest": 6}, "states_at_the_fermi_level_per_eV_per_atom_of_its_element": {"In 5s": 0.11, "In 5p": 0.52, "Hf 5d": 0.73, "S 3p": 0.098}}, "structure": {"cell": {"a": 3.533, "c": 8.744}, "sites": [["In", "1a", 0, 0, 0], ["Hf", "1b", "1/3", "2/3", 0.4998], ["S", "1a", 0, 0, 0.6724], ["S", "1c", "2/3", "1/3", 0.3281]], "relaxed_in": "r²SCAN+rVV10", "starting_structure": "a calculated one from the Alexandria database"}, "ground_state": {"method": "r²SCAN+rVV10", "program": "our DFT code", "energy_above_hull_meV_per_atom": 58, "magnetic_order": "none"}, "notes_on_the_results": {"notes": ["Part of In 5p lies far down, among the s bands, which pull its lower mark down to −9.5 eV, and can pull its centre too, which comes out at −3.29 eV, so neither is given as a value.", "Part of Hf 5d lies far down, among the s bands, which pull its lower mark down to −12.6 eV, and can pull its centre too, which comes out at −5.11 eV, so neither is given as a value.", "Within 1.5 eV of the Fermi level the density of states, per eV and atom and averaged over about 0.1 eV, is highest (0.59) at +1.20 eV. Unaveraged, it is under 0.002, as in a gap or a very light band, from about −1.69 to −1.34 eV."]}, "run_times": {"this_property": ["Our DFT code, r²SCAN+rVV10 single point with density of states (4 atoms, 576 k-points, 3,528-point k-mesh for the density of states): 16 s on 16 vCPUs (Intel Xeon)."]}}